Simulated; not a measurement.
{"formula": "Co2O(PO4)", "space_group": "I4_1/amd", "property": "phonon-limited electrical resistivity", "method": {"name": "An attempt at harmonic phonons and their coupling to each spin's electrons by linear response in PBEsol, without spin–orbit coupling, and then at the Boltzmann equation with the spins held as they came out, whose result our own script scales to the converged plasma energies", "program": "dft"}, "notes": ["Magnons and disorder of the spins are left out. They add to the resistivity and mix the two spins' currents, the more so the nearer the ordering temperature is, which isn't calculated here.", "These numbers are for spins that are held in order, which can itself make directions differ. If the real crystal orders only below 300 K, or not at all, then at 300 K its current isn't polarised, and any disordered moments may scatter more than the phonons do.", "It's in PBEsol since we don't run r²SCAN's linear response on magnets.", "The remaining notes are on the crystal's structure and ground state.", "Without a U, r²SCAN can turn an insulating oxide or halide with moments into a metal.", "r²SCAN can give a metal moments that are too large, or that the real one lacks, and can choose the wrong order."], "caution": "Some of these results are doubtful; see the notes after them.", "values": {"resistivity_300K_microohm_cm": null}, "structure": {"origin_choice": 2, "cell": {"a": 5.334, "c": 12.06}, "sites": [["Co", "8c", 0, 0, 0], ["P", "4b", 0, 0.25, 0.375], ["O", "4a", 0, 0.75, 0.125], ["O", "16h", 0, 0.0077, 0.3066]], "relaxed_in": "r²SCAN", "starting_structure": "a calculated one from the Materials Project"}, "ground_state": {"method": "r²SCAN", "program": "dft", "energy_above_hull_meV_per_atom": 27, "magnetic_order": "antiferromagnetic"}, "notes_on_the_results": {"notes": ["No value is given. It is a semimetal or a poor metal, with a plasma energy of 1.39 eV and 0.75 states per eV per atom in PBEsol for both spins together, whose few or slow carriers depend too much on the functional and the mesh.", "The run's numbers follow all the same. They may be far off.", "The DFT code relaxed the crystal again in PBEsol, starting from the ground state's magnetic order, where its volume is 2.2% smaller. The moments within its atoms' spheres are 11% below the ground state's. Linear response gave its harmonic phonons and their coupling to each spin's electrons, on a mesh that stands for a supercell 12 Å wide.", "With the spins held as they came out, the Boltzmann equation gives a perfect crystal 298 μΩ cm from phonons at 300 K, as the inverse of its mean conductivity. It is 238 in the plane of a and b, and 595 along c. The mean free path, weighted by the current, is 1.29 nm. That is so short that a real crystal's resistivity would begin to saturate.", "Carriers, in PBEsol: those of one spin have a plasma energy of 0.98 eV and 0.38 states per eV per atom, with λ = 0.64 and λ_tr = 0.69. Those of the other have a plasma energy of 0.98 eV and 0.38 states per eV per atom, with λ = 0.63 and λ_tr = 0.68. λ_tr counts each collision by how much it turns the current.", "By Ziman's formula, each spin's conductivity goes as its plasma energy squared over λ_tr. If only phonons scatter, and no collision flips a spin, the current's spin polarisation is then 1% in size, and has no sign, since neither spin is clearly the majority.", "By Drude's formula, the resistivity is scaled from the plasma energies on the Fermi surface's mesh to the converged ones. On half as many points along each axis of that mesh, it differs by up to 20%. For any spin that carries much of the current, the full mesh's density of states is within 3% of the converged one. The phonons' own mesh wasn't refined. The phonons were calculated directly at none of the wavevectors that would double the primitive cell, so an instability there could be missed.", "The remaining notes are on the crystal's structure and ground state.", "Learned potentials relaxed some other structures of this formula and put them higher, and DFT didn't calculate them, so one may still be lower."], "on_the_method": {"known_error": "It leaves out magnons and disorder of the spins, and in our tests it gave 0.24 to 0.79 times the measured resistivities of seven magnets that are ordered at 300 K, and Fe's current a polarisation of 21%, against 77% measured in a film (arXiv:2412.20531). Those runs had passed the checks that this one failed."}}, "run_times": {"this_property": ["PBEsol single point (16 atoms, 75 k-points, spin-polarised): 10 s on 4 vCPUs (Intel Xeon).", "PBEsol single point (16 atoms, 512 k-points, spin-polarised): 15 s on 16 vCPUs (Intel Xeon).", "PBEsol relaxation (16 atoms, 243 k-points, spin-polarised, 6 steps): 8 s on 16 vCPUs (AMD EPYC).", "PBEsol DFPT electron–phonon coupling with its ground state and Boltzmann resistivity (16 atoms, 243 k-points, 9-point q-mesh, 4,608-point fine k- and q-mesh, spin-polarised): 84 min on 60 vCPUs (Intel Xeon).", "Together these used 84 vCPU-hours."]}}